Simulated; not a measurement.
{"formula": "SrPdO3", "space_group": "Cmcm", "property": "spin–orbit splittings at the band edges", "method": {"name": "r²SCAN with spin–orbit coupling", "program": "dft", "known_error": "In our tests on 11 semiconductors with no atom heavier than tellurium, r²SCAN's split-off energies were typically 5% under the measured ones (in Carrier and Wei, arXiv:cond-mat/0403409), while its gaps are usually too narrow, and its spin splittings have had only one test against measurement (Sakano et al., arXiv:1205.3005)."}, "notes": ["The bands, and so the gap, were made self-consistent with spin–orbit coupling, with no atom moved.", "The crystal has an inversion, which with time reversal keeps every level twofold, so no band's spins are split.", "Coordinates of k are in the reciprocal axes of the conventional cell."], "caution": "The crystal's structure or ground state is in some doubt; see the notes after the results.", "structure": {"cell": {"a": 3.167, "b": 10.214, "c": 7.582}, "sites": [["Sr", "4c", 0, 0.2497, 0.25], ["Pd", "4a", 0, 0, 0], ["O", "4c", 0, 0.9318, 0.25], ["O", "8f", 0, 0.3771, 0.5431]], "relaxed_in": "r²SCAN", "starting_structure": "a calculated one from the Open Quantum Materials Database"}, "values": {"r²SCAN_gap_without_the_coupling_eV": 0.86, "r²SCAN_gap_with_the_coupling_eV": 0.87, "valence_top_at": "near k = (0, 0.5, 0)", "conduction_bottom_at": "near k = (0.35, 0.98, 0.25)", "valence_spin_splitting_meV": 0, "valence_spin_splitting_coefficient_α_eV_Å": 0, "conduction_spin_splitting_meV": 0, "conduction_spin_splitting_coefficient_α_eV_Å": 0}, "ground_state": {"method": "r²SCAN", "program": "dft", "energy_above_hull_meV_per_atom": 23, "magnetic_order": "none"}, "notes_on_the_results": {"notes": ["Without the coupling, neither edge is a threefold level that lies clear of the other bands, so no split-off energy is given.", "The remaining notes are on the crystal's structure and ground state.", "Another structure of this formula, one from OQMD in space group C222_1, lies 14 meV per atom below the crystal.", "In our tests on compounds of Rh, Ir, Pd, Pt or Au with oxygen or a halogen, so narrow a gap in r²SCAN was typically 45 to 65% narrower than HSE06's, which may itself be too wide."]}, "run_times": {"this_property": ["r²SCAN+SOC single point with band energies (10 atoms, 144 k-points, with a search for the band edges over many further k-points): 12 s on 16 vCPUs (Intel Xeon)."]}}